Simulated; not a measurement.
{"formula": "C22H18Br2N2O8", "space_group": "C2/m", "property": "electric field gradients and quadrupole couplings", "method": {"name": "r²SCAN+rVV10", "program": "dft", "known_error": "In our tests on 74 crystals, 83 quadrupole couplings of various elements lay typically 10% from the measured ones, and within 25% four times in five, though small ones can be far off."}, "notes": ["The gradients are for atoms at rest. Vzz is the tensor's principal value of largest size. A coupling is the size of eQVzz/h, for the isotope's tabulated quadrupole moment Q (Stone, IAEA, INDC(NDS)-0833, 2021). A site's number counts its element's sites in the structure's order.", "Our tests had no ²H, and no ¹⁴N in a molecule. Where water or a CH₃, NH₃ or NH₄ group turns, a measured coupling is an average, and can be far smaller.", "The remaining notes are on the crystal's structure and ground state.", "In a crystal of molecules, the gap in r²SCAN+rVV10 was typically 35 to 45% narrower than by G₀W₀ in our tests."], "caution": "Some of these results are doubtful; see the notes after them.", "values": {"sites": {"C1": {"Vzz_1e21_V_per_m2": 3.9, "asymmetry": 0.26}, "C2": {"Vzz_1e21_V_per_m2": -3.48, "asymmetry": 0.58}, "C3": {"Vzz_1e21_V_per_m2": -3.06, "asymmetry": 0.61}, "C4": {"Vzz_1e21_V_per_m2": 2.57, "asymmetry": 0.47}, "C5": {"Vzz_1e21_V_per_m2": 3.6, "asymmetry": 0.33}, "C6": {"Vzz_1e21_V_per_m2": 2.93, "asymmetry": 0.16}, "C7": {"Vzz_1e21_V_per_m2": 2.6, "asymmetry": 0.21}, "H1": {"Vzz_1e21_V_per_m2": 2.83, "asymmetry": 0.02, "isotope": "2H", "quadrupole_coupling_size_MHz": 0.195, "highest_NQR_line_MHz": 0.147}, "H2": {"Vzz_1e21_V_per_m2": 0.46, "asymmetry": 0.89, "isotope": "2H", "quadrupole_coupling_size_MHz": 0.032, "highest_NQR_line_MHz": 0.031}, "H3": {"Vzz_1e21_V_per_m2": 3.21, "asymmetry": 0.08, "isotope": "2H", "quadrupole_coupling_size_MHz": 0.222, "highest_NQR_line_MHz": 0.171}, "H4": {"Vzz_1e21_V_per_m2": 2.22, "asymmetry": 0.03, "isotope": "2H", "quadrupole_coupling_size_MHz": 0.154, "highest_NQR_line_MHz": 0.116}, "H5": {"Vzz_1e21_V_per_m2": 2.79, "asymmetry": 0.08, "isotope": "2H", "quadrupole_coupling_size_MHz": 0.193, "highest_NQR_line_MHz": 0.148}, "H6": {"Vzz_1e21_V_per_m2": 2.86, "asymmetry": 0.06, "isotope": "2H", "quadrupole_coupling_size_MHz": 0.198, "highest_NQR_line_MHz": 0.152}, "O1": {"Vzz_1e21_V_per_m2": -13.4, "asymmetry": 0.41, "isotope": "17O", "quadrupole_coupling_size_MHz": 8.28, "highest_NQR_line_MHz": 2.41}, "O2": {"Vzz_1e21_V_per_m2": 10.4, "asymmetry": 0.72, "isotope": "17O", "quadrupole_coupling_size_MHz": 6.46, "highest_NQR_line_MHz": 1.79}, "N": {"Vzz_1e21_V_per_m2": 2.79, "asymmetry": 0.74, "isotope": "14N", "quadrupole_coupling_size_MHz": 1.38, "highest_NQR_line_MHz": 1.29}, "Br": {"Vzz_1e21_V_per_m2": 74.4, "asymmetry": 0.06, "Vzz_axis": "towards a neighbouring C", "isotope": "79Br", "quadrupole_coupling_size_MHz": 555, "highest_NQR_line_MHz": 278}}}, "structure": {"cell": {"a": 29.903, "b": 9.319, "c": 3.782, "beta": 91.31}, "sites": [["C", "4g", 0, 0.1453, 0], ["C", "4i", 0.2718, 0, 0.7893], ["C", "4i", 0.3567, 0, 0.0785], ["C", "8j", 0.036, 0.0758, 0.1655], ["C", "8j", 0.0702, 0.1768, 0.3318], ["C", "8j", 0.1641, 0.3701, 0.9952], ["C", "8j", 0.2071, 0.37, 0.1428], ["H", "4g", 0, 0.2611, 0], ["H", "4i", 0.104, 0, 0.5138], ["H", "4i", 0.4249, 0, 0.0357], ["H", "8j", 0.0912, 0.4105, 0.6087], ["H", "8j", 0.1475, 0.2696, 0.9338], ["H", "8j", 0.2235, 0.2692, 0.204], ["O", "8j", 0.0643, 0.308, 0.2952], ["O", "8j", 0.1037, 0.1271, 0.5097], ["N", "4i", 0.4018, 0, 0.231], ["Br", "4i", 0.212, 0, 0.6088]], "relaxed_in": "r²SCAN+rVV10", "starting_structure": "a measured one from the Crystallography Open Database"}, "ground_state": {"method": "r²SCAN+rVV10", "program": "dft", "energy_above_hull_meV_per_atom": 214, "magnetic_order": "none"}, "notes_on_the_results": {"notes": ["By Löwdin's projections, Br's p orbital along the axis of Vzz holds 1.20 electrons, and the two across it 1.94 each on average. These counts move charge from anions to cations, so they compare only between sites with like neighbours, and to about 0.03 electron. In our tests such counts followed large changes of a gradient, but not always those of about 10%.", "Where the asymmetry is near 1, Vzz's sign and axis say little."]}, "run_times": {"this_property": ["r²SCAN+rVV10 single point with electric field gradients (52 atoms, 72 k-points): 17 s on 16 vCPUs (AMD EPYC).", "r²SCAN+rVV10 single point (52 atoms, 72 k-points): 26 s on 16 vCPUs (AMD EPYC).", "Together these used 11 vCPU-minutes."]}}